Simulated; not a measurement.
{"title": "Diffusion of Zn through NiSi₂, by Si vacancies", "series": ["Guests in NiSi₂, on the Si site", "Zn in silicides, on a non-metal's site"], "method": "Plane-wave PAW DFT in our DFT code, in a neutral periodic cell of the ideal crystal, of fixed size, at 0 K, with no zero-point energy or spin–orbit coupling. The learned potential PET-MAD-S 1.6 proposed starting structures, and gives none of the values. r²SCAN relaxed them with quicker settings: a 2×2×2 k-mesh, a smearing of 0.2 eV, coarser grids, larger cores for a host's late metals, and plane waves that fade out around 390 eV. r²SCAN's energies are single points at those structures, on a 5×5×5 mesh (interpolated from a coarser one) with that cutoff at 510 eV and a search for lower electronic and magnetic states, and are extrapolated from a smearing of 0.1 eV to none. PBEsol, RPBE and optB86b-vdW gave single points on the coarse mesh, with spin only where r²SCAN has moments and with those structures stretched to each one's own lattice, and take r²SCAN's correction for the mesh.", "search": "The potential found 11 forms and tried 51 paths between them. r²SCAN then made 12 relaxations, screened the saddles that could matter by single points, and made 3 climbing-image elastic bands, from bent starts. No saddle's vibrations were calculated. The search allows one vacancy, within 4.9 Å of the guest, and at most one host atom on a wrong site, so it leaves out clusters of vacancies. This is diffusion through the perfect lattice, while in a real film grain boundaries are often much faster.", "definitions": "The migration barrier is the highest saddle of the lowest path found on which the guest can travel without end, over the defect's lowest form. The pair has to travel as a whole, so the vacancy must also get round the guest, or leave it and come back. A binding energy is positive where the two attract. The activation energies are the highest saddle over the lone guest on its site, with and without the cost of making the vacancy, and hold at low temperature while few guests are paired. But where a vacancy costs less than the binding energy, most guests on these sites are paired in equilibrium, so the one with equilibrium vacancies counts from the pair, and equals the migration barrier. Clusters aren't allowed for. A guest that prefers another sort of site has to pay that difference too. A removed host atom goes to a reservoir at either of two limits. Each is where the host meets that pure element (face-centred cubic Ni; diamond-cubic Si) or, if that comes first, where the other element's vacancies cost nothing. Each method has its own limits, which are named as in r²SCAN. These are outer bounds, which ignore antisites, the host's other compounds and any that the guest would form. A relaxation volume is by how much the defect would swell a free crystal, and directions are on the conventional cell's three axes.", "known_errors": "Against measurements, the main method's activation energies with equilibrium vacancies, taken at a pure element's chemical potential or midway between the two and not at these records' narrower limits, were 51% off on average (2.25 eV, and at worst 101% too high, for Mo in MoSi₂) for 10 cases in TiC, ZrC, NbC, NiAl, MoSi₂, TiSi₂, CoSi₂ and TiN, and 9 were too high. That misses our mark for the values. The other functionals erred alike. The cell's size and the search's limits explain a part. The rest, which wasn't tested, is probably that real samples are off stoichiometry, and diffuse by clusters of defects or along boundaries. So diffusion in a real film may be many decades faster. The barrier wasn't checked apart from the other terms. In tests, a final mesh 1.6 times as dense moved 9 barriers by 0.01 eV on average (0.4% of their size, and 0.03 eV at most), and 21 vacancies' formation energies by 0.03 eV on average (1.4% of their size, and 0.13 eV at most). Cells of twice the size moved 14 barriers by 0.09 eV on average (3.0% of their size, and 0.39 eV at most), and 12 vacancies' formation energies by 0.07 eV on average (2.3% of their size, and 0.29 eV at most). VASP in our DFT code's place moved 7 barriers by 0.01 eV on average (0.3% of their size, and 0.02 eV at most), and 4 vacancies' formation energies by 0.01 eV on average (0.3% of their size, and 0.02 eV at most). The search can miss a lower path or form. Of 53 routes that a test searched again, twice as hard and with other potentials, 4 ended with a saddle or a resting form over 0.1 eV lower, and 2 with one that much higher, by up to 23% of the barrier. Binding energies are less sure in proportion. The denser mesh moved 7 of them by 0.03 eV on average (9% of their size, and 0.06 eV at most), and the larger cells moved 10 by 0.04 eV (10%, and 0.14 eV at most).", "doubts": ["Some of these results are doubtful; see the notes after them."], "host": {"name": "NiSi₂", "structure": "fluorite", "space_group": "Fm-3m (225)", "r²SCAN lattice constants, Å": [5.386, 5.386, 5.386], "r²SCAN bulk modulus, GPa": 161, "supercell": "192 sites, at least 15.23 Å from their images", "formation energy, eV per atom": {"r²SCAN": -0.35, "PBEsol": -0.45, "RPBE": -0.31, "optB86b-vdW": -0.33}, "r²SCAN mean Bader charges, e": {"Ni": -0.97, "Si": 0.49}, "r²SCAN chemical potentials, in eV from the pure elements'": {"Ni-rich (where Si vacancies cost nothing)": {"Ni": -0.71, "Si": -0.17}, "Si-rich": {"Ni": -1.05, "Si": 0.0}}}, "values": {"migration barrier, eV": {"r²SCAN": 1.43, "PBEsol": 1.3, "RPBE": 1.23, "optB86b-vdW": 1.22}, "vacancy's formation energy, eV": {"against pure Si": {"r²SCAN": 0.17, "PBEsol": 0.71, "RPBE": 0.59, "optB86b-vdW": 0.56}, "Ni-rich (where Si vacancies cost nothing)": {"r²SCAN": 0.0, "PBEsol": 0.03, "RPBE": 0.12, "optB86b-vdW": 0.07}, "Si-rich": {"r²SCAN": 0.17, "PBEsol": 0.71, "RPBE": 0.59, "optB86b-vdW": 0.56}}, "activation energy with equilibrium vacancies, eV": {"Ni-rich (where Si vacancies cost nothing)": {"r²SCAN": 1.56, "PBEsol": 1.49, "RPBE": 1.52, "optB86b-vdW": 1.46}, "Si-rich": {"r²SCAN": 1.73, "PBEsol": 2.17, "RPBE": 1.99, "optB86b-vdW": 1.95}}, "binding energy of the lowest pair, eV": {"r²SCAN": -0.13, "PBEsol": -0.16, "RPBE": -0.17, "optB86b-vdW": -0.18}, "activation energy at a fixed concentration of vacancies, eV": {"r²SCAN": 1.56, "PBEsol": 1.46, "RPBE": 1.4, "optB86b-vdW": 1.39}, "r²SCAN binding energy of a pair 4.66 Å apart, eV": -0.13, "the path's highest hop that moves the guest": {"in which": "the guest moves 2.46 Å", "its top over the lowest pair, eV": {"r²SCAN": 1.03, "PBEsol": 0.96, "RPBE": 0.81, "optB86b-vdW": 0.85}}, "directions": "That barrier is for travel in all three dimensions.", "agreement": "r²SCAN, PBEsol, RPBE and optB86b-vdW put the migration barrier from 1.22 to 1.43 eV, a spread of 15% of r²SCAN's value."}, "rates": {"about": "Each is log₁₀ of a rate in s⁻¹, as ν exp(−E/kT) with that functional's energy. ν is 6 THz, the frequency in a sine-shaped well of the limiting hop's r²SCAN height, length and mass. That leaves out the entropy and the number of equivalent hops, which can add two or more decades, and an error of 0.1 eV is 0.75 decades at 400 °C.", "one pair's passages over the highest saddle": {"100 °C": {"r²SCAN": -6.5, "PBEsol": -4.8, "RPBE": -3.8, "optB86b-vdW": -3.6}, "400 °C": {"r²SCAN": 2.1, "PBEsol": 3.0, "RPBE": 3.6, "optB86b-vdW": 3.7}, "800 °C": {"r²SCAN": 6.1, "PBEsol": 6.7, "RPBE": 7.0, "optB86b-vdW": 7.1}}}, "the lowest form, in r²SCAN": {"form": "The guest is on a site of Si, 0.0 Å from its centre. Empty site: Si (4.7 Å from the guest).", "guest's nearest atoms' distances, Å": {"Ni": [2.42, 2.42, 2.43, 2.44], "Si": [2.66, 2.66, 2.66, 2.66, 2.66, 2.66]}, "guest's Bader charge, e": 0.39, "guest's Bader volume, Å³": 11.8, "guest's moment, μB": 0.0, "relaxation volume, Å³": -10.3, "atoms around the guest (x y z from it, Å)": "Ni 1.40 1.40 -1.40; Ni -1.40 1.40 1.40; Ni 1.40 -1.40 1.40; Ni -1.41 -1.41 -1.41; Si -2.66 0.00 0.00; Si 0.00 0.00 -2.66; Si 0.00 -2.66 0.00; Si 2.66 0.01 0.01; Si 0.01 0.01 2.66; Si 0.01 2.66 0.01"}, "the highest saddle, in r²SCAN": {"on a hop in which": "an atom of Si moves 2.48 Å", "that atom's nearest atoms' distances, Å": {"Ni": [2.12, 2.15], "Si": [2.72], "Zn": [2.73]}, "guest's nearest atoms' distances, Å": {"Ni": [2.42, 2.44, 2.45, 2.47], "Si": [2.62, 2.65, 2.67, 2.7, 2.71, 2.73]}, "guest's Bader charge, e": 0.38, "guest's Bader volume, Å³": 12.2, "guest's moment, μB": 0.0, "relaxation volume, Å³": -7.1, "atoms around the guest (x y z from it, Å)": "Ni 1.47 1.31 -1.40; Ni -1.57 1.23 1.40; Ni -1.39 -1.46 -1.40; Ni 1.40 -1.48 1.40; Si 0.02 -0.02 -2.62; Si -0.02 -0.04 2.65; Si 2.67 -0.05 0.02; Si -2.70 -0.08 -0.04; Si 0.01 -2.71 -0.01; Si 0.23 2.35 1.37"}, "path": {"about": "Energies here are r²SCAN's with the quicker settings, over form A, which is the lowest with the final ones. These hops can be repeated without end, and each round advances the guest by 1.9 Å along [0 1 -1] on average.", "forms": {"A": {"energy, eV": 0.0, "form": "The guest is on a site of Si, 0.0 Å from its centre. Empty site: Si (4.7 Å from the guest)."}, "B": {"energy, eV": 0.13, "form": "The guest is on a site of Si, 0.01 Å from its centre. Empty site: Si (3.8 Å from the guest)."}, "C": {"energy, eV": 0.35, "form": "The guest is on a site of Si, 0.12 Å from its centre. Empty site: Si (2.6 Å from the guest)."}}, "hops": [{"from": "B", "to": "C", "in which": "an atom of Si moves 2.48 Å", "top, eV": 1.43}, {"from": "C", "to": "C", "in which": "the guest moves 2.46 Å", "top, eV": 1.04}, {"from": "C", "to": "B", "in which": "an atom of Si moves 2.48 Å", "top, eV": 1.43}]}, "notes_on_the_results": {"doubts": ["A host atom's hop limits the path, and atoms can take wrong sites well under its top. Cycles with two host atoms on wrong sites weren't tried, so the barrier is an upper bound."]}, "run_times": ["r²SCAN relaxation of the perfect supercell, in our DFT code (192 atoms): 103 s on 16 vCPUs (AMD EPYC).", "r²SCAN single points at the full cutoff, on the fine mesh with a search for lower electronic states, and on the coarse mesh, in our DFT code, 6 runs (191 to 192 atoms): 66 to 74 s each on one H100.", "single points in PBEsol, RPBE, optB86b-vdW, in our DFT code, 4 runs (191 to 192 atoms): 13 to 38 s each on one H100.", "relaxations of a reference crystal or molecule in each functional, in our DFT code, 8 runs (1 to 8 atoms): 6 to 19 s each on 8 vCPUs (AMD EPYC).", "a search for forms and paths with the learned potential PET-MAD-S 1.6, which only proposes structures (191 atoms): 990 s on 16 vCPUs (AMD EPYC).", "a stretch of the search for the lowest path, which is many r²SCAN relaxations and elastic bands, in our DFT code (191 atoms): 97 s on one H100.", "a search for single sites' forms with the learned potential PET-MAD-S 1.6, which only proposes structures, 2 runs (191 to 192 atoms): 224 to 417 s each on 8 vCPUs (AMD EPYC).", "r²SCAN relaxations of one site, in our DFT code, 2 runs (191 to 192 atoms): 161 to 251 s each on 8 vCPUs (AMD EPYC, Intel Xeon 6975P-C)."]}